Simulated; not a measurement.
{"formula": "Li3Cu4Ga2", "space_group": "P-3m1", "property": "plasma frequency and Fermi velocity", "method": {"name": "r²SCAN", "program": "The DFT code and BoltzTraP2 26.3.1", "known_error": "In our tests on 28 metals, its plasma frequencies missed the measured ones by 13% in the median and were mostly too high, most of all in the magnets Fe and FeSn, at 1.7 and 2.6 times the measured."}, "notes": ["BoltzTraP2 interpolated the bands from 564 irreducible k-points. The sums over the Fermi surface are at 300 K, without spin–orbit coupling. The plasma frequency is Drude's, unscreened. All electrons are taken to have one mean free path λ, which isn't calculated. Correlations that make electrons heavier are left out."], "values": {"plasma_frequency_eV": 7.45, "rms_fermi_velocity_1e5_m_per_s": 9.85, "resistivity_times_mean_free_path_1e-16_ohm_m2": 8.99, "lowest_plasma_frequency_eV": 6.13, "highest_plasma_frequency_eV": 8.03, "resistivity_times_mean_free_path_along_best_axis_1e-16_ohm_m2": 7.83, "resistivity_times_mean_free_path_along_worst_axis_1e-16_ohm_m2": 12.7}, "structure": {"cell": {"a": 4.119, "c": 7.686}, "sites": [["Li", "1a", 0, 0, 0], ["Li", "2d", "1/3", "2/3", 0.4397], ["Cu", "2c", 0, 0, 0.3296], ["Cu", "2d", "1/3", "2/3", 0.1123], ["Ga", "2d", "1/3", "2/3", 0.7845]], "relaxed_in": "r²SCAN", "starting_structure": "a calculated one from the Alexandria database"}, "ground_state": {"method": "r²SCAN", "program": "dft", "energy_above_hull_meV_per_atom": 24, "magnetic_order": "none"}, "notes_on_the_results": {"notes": ["The plasma frequency is 8.03 eV in the ab plane and 6.13 along c, with a root mean square of 7.45. On their own k-mesh, these sums have 0.27 states per eV and atom at the Fermi level.", "The resistivity times λ is 7.83 × 10⁻¹⁶ Ω m² in the ab plane and 12.7 along c, with a harmonic mean of 8.99."]}, "run_times": {"this_property": ["r²SCAN single point with band energies (9 atoms, 450 k-points, bands at 84 k-points): 19 s on 4 vCPUs (Intel Xeon).", "r²SCAN single point with band energies, 4 runs (9 atoms, 450 k-points): from 8 s (bands at 214 k-points) to 15 s (bands at 320 k-points) on 16 vCPUs (Intel Xeon), summing to 48 s.", "BoltzTraP2, band interpolation and Boltzmann transport, 3 runs (9 atoms, 6 bands): from 13 s (564 irreducible k-points) to 23 s (214 irreducible k-points) on 4 vCPUs (AMD EPYC), summing to 58 s.", "Together these used 18 vCPU-minutes."]}}